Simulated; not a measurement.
{"property": "how strain changes a hop's barrier", "host": "zinc-blende BN", "formula": "BN", "defect": "Zn on a site of B paired with a vacancy of B", "symbol": "Zn_B–v_B", "method": "Plane-wave PAW DFT, in a supercell of 256 sites with one k-point away from Γ, Gaussian smearing of 0.01 eV and no symmetry, at 0 K and without vibrations, dispersion or spin–orbit coupling. The starts are the lowest form and the highest saddle of the lowest path for long-range travel that a search with elastic bands had found in r²SCAN, without strain and with an older build. That path keeps the vacancy within 3.7 Å of the guest. r²SCAN relaxed the atoms to 0.005 eV/Å without strain, and to 0.01 at each strain of the series. The saddle, to twice those forces, came from a minimum-mode search that tested its curvature and order once but not its ends, and was mostly followed by relaxations across that mode and our own Newton steps along it. HSE06 and PBEsol each moved the atoms again, without strain. Each method has its own lattice and elastic constants, and its cutoff's middle is 570 eV in r²SCAN, 510 eV in HSE06 and 510 eV in PBEsol. Each relaxed cell was searched for lower electronic states. A strained one starts from the unstrained structure and magnetic order, so another form may come lower under strain. Dipoles come from the stress less the perfect supercell's, averaged over the defect's own symmetry. Charged formation energies have Kumagai and Oba's correction, with r²SCAN's static permittivity and its slope in the strain. Their dipoles take the band edge's own slope, in place of the program's estimated offset. A barrier is a plain difference of energies.", "known_error": "This kind missed its check against measurements. The main methods missed five measured migration volumes, all small, by 93% of their mean size on average. Only one was in a host with a gap, germanium, where r²SCAN has the right sign but over twice the size. No saddle's anisotropy was checked. A migration volume can depend on the supercell's size, mostly in oxides and Ge. In r²SCAN a larger supercell changed 13 of 77 migration volumes by over 10% and 0.5 Å³, with a median of 19% among those. Ten of them were among the 32 in oxides, and two among the five in Ge.", "definitions": "Strain and stress are positive in tension. The conventional cell's a lies along x and its b in the plane of x and y, and tensors are listed as xx, yy, zz, yz, xz and xy. The elastic dipole is minus the formation energy's slope in the strain, with the atoms' chemical potentials fixed. The relaxation volume is that energy's slope in the pressure, where 1 Å³ is 6.24 meV/GPa. It's the crystal's change of volume at a fixed number of sites. An atom's listed neighbours are only its nearest, and may leave out bonds that are over about a tenth longer. So these volumes and the series leave out the new site that a vacancy's atom may take elsewhere, which its formation volume and enthalpy would include. A charged defect's values depend on where its electrons go, and have the Fermi level tied to the valence band's top unless they name the conduction band. Where a strain splits either edge, dipoles and slopes take its mean. The barrier is the saddle's energy over the lowest form's, which needn't lie beside it, and leaves out the defect's formation. The migration dipole is the saddle's less the mean over the lowest form's orientations, and a positive migration volume means that pressure raises the barrier. Under biaxial strain the crystal is a film on the named plane with a free face, and under uniaxial stress a bar along the named direction with free sides, both by linear elasticity. Slopes are for the printed orientation under each equivalent plane or direction. The series takes at each sign the one that lowers the energy most, as if the defect could turn, and does so for the form and the saddle separately, so it gives the easiest copy of this hop, which needn't be enough for long-range travel. The barrier's slopes hold only while a strain splits the lowest form's orientations by less than kT.", "notes": ["The guest and the vacancy have formal charges of one sign, so the pair may not stay together.", "This charge needn't be the stable one at a given Fermi level."], "host_crystal": {"space_group": "F-43m", "a_b_c_Å": {"r²SCAN": [3.61, 3.61, 3.61], "HSE06": [3.596, 3.596, 3.596], "PBEsol": [3.606, 3.606, 3.606]}, "volume_per_atom_Å3": {"r²SCAN": 5.88, "HSE06": 5.81, "PBEsol": 5.86}, "bulk_modulus_GPa": {"r²SCAN": 390, "HSE06": 404, "PBEsol": 386}, "elastic_constants_in_r²SCAN_GPa": {"C11": 823, "C12": 174, "C44": 467}, "band_gap_eV": {"r²SCAN": 5.0, "HSE06": 5.8, "PBEsol": 4.29}, "gap_under_pressure_meV_per_GPa": {"r²SCAN": 3.3, "HSE06": 3.3, "PBEsol": 2.7}}, "lowest_form": {"charge": -4, "net_spin_μB": 0, "structure_in_r²SCAN": {"point_group_within_0.04_Å": "mm2", "in_words": "One Zn has 4 N at 1.81 to 1.83 Å, and lies on a site of B, which in the perfect crystal has 4 neighbours at a mean 1.56 Å. A site of B, which in the perfect crystal has 4 neighbours at a mean 1.56 Å, is empty, with 4 N at 1.69 to 1.71 Å from its middle.", "nearest_atoms_Å": ["Zn 0.00 0.00 -1.80", "N -0.98 -0.98 0.82", "N 0.98 0.98 0.82", "N -0.99 0.99 2.78", "N 0.99 -0.99 2.78", "N 1.04 -1.04 -0.75", "N -1.04 1.04 -0.75", "N -1.05 -1.05 -2.86", "N 1.05 1.05 -2.86"]}, "Bader_charges_and_volumes_in_r²SCAN": "Zn +1.14 e and 7.5 Å³; the perfect host's B +2.26 e and 1.5 Å³; the perfect host's N -2.26 e and 10.3 Å³", "elastic_dipole_eV": {"r²SCAN": [35.8, 35.8, 35.0, 0.0, 0.0, 0.6], "HSE06": [36.9, 36.9, 36.0, 0.0, 0.0, 0.4], "PBEsol": [33.9, 33.9, 33.1, 0.0, 0.0, 0.4]}, "relaxation_volume_Å3": {"r²SCAN": 14.6, "HSE06": 14.5, "PBEsol": 13.9}, "relaxation_volume_with_the_Fermi_level_at_the_conduction_band_Å3": {"r²SCAN": 12.4, "HSE06": 12.4, "PBEsol": 12.2}}, "saddle": {"charge": -4, "net_spin_μB": 0, "structure_in_r²SCAN": {"point_group_within_0.04_Å": "1", "in_words": "One Zn has 4 N at 1.80 to 1.86 Å, and lies on a site of B, which in the perfect crystal has 4 neighbours at a mean 1.56 Å. One B lies between the sites, with 1 N at 1.38 Å and 1 N at 1.65 Å. A site of B, which in the perfect crystal has 4 neighbours at a mean 1.56 Å, is empty, with 4 N at 1.64 to 1.71 Å from its middle. A site of B, which in the perfect crystal has 4 neighbours at a mean 1.56 Å, is empty, with 4 N at 1.55 to 1.73 Å from its middle. The host's other largest moves are N by 0.34 Å.", "nearest_atoms_Å": ["Zn -1.97 -0.59 0.09", "B 0.59 0.11 -0.24", "N 0.68 0.21 1.13", "N -0.85 0.27 -1.03", "N 0.60 -1.54 -0.88", "N 2.47 0.34 -0.90", "N 2.57 -1.65 1.08", "N -1.21 2.12 1.08", "N 0.81 2.11 -0.93", "N -3.06 0.39 1.14", "N -0.97 -1.70 1.14", "N -3.04 -1.70 -0.96"]}, "Bader_charges_and_volumes_in_r²SCAN": "Zn +1.15 e and 7.6 Å³; B +2.15 e and 2.0 Å³", "elastic_dipole_eV": {"r²SCAN": [28.8, 33.2, 49.4, -2.0, -5.9, -0.5], "HSE06": [29.4, 33.9, 50.4, -1.8, -6.0, -0.5], "PBEsol": [26.5, 31.0, 46.6, -1.5, -5.1, -0.5]}, "relaxation_volume_Å3": {"r²SCAN": 15.2, "HSE06": 15.0, "PBEsol": 14.4}, "relaxation_volume_with_the_Fermi_level_at_the_conduction_band_Å3": {"r²SCAN": 13.1, "HSE06": 12.9, "PBEsol": 12.7}}, "hop": {"largest_moves_between_its_ends": "B by (-1.7, 1.8, 0.0) Å", "barrier_eV": {"r²SCAN": 3.25, "HSE06": 3.28, "PBEsol": 3.04}, "migration_dipole_eV": {"r²SCAN": [-6.7, -2.3, 13.9, -2.0, -5.9, -0.5], "HSE06": [-7.2, -2.7, 13.8, -1.8, -6.0, -0.5], "PBEsol": [-7.0, -2.5, 13.1, -1.5, -5.1, -0.5]}, "migration_volume_Å3": {"r²SCAN": 0.7, "HSE06": 0.5, "PBEsol": 0.5}, "slopes_of_the_barrier": {"meV_per_%_of_biaxial_strain": {"(0 0 1)": {"r²SCAN": 149, "HSE06": 160, "PBEsol": 156}, "(0 1 0)": {"r²SCAN": -82, "HSE06": -79, "PBEsol": -72}, "(1 0 0)": {"r²SCAN": -145, "HSE06": -143, "PBEsol": -138}}, "meV_per_%_of_strain_under_uniaxial_stress": {"[1 1 0]": {"r²SCAN": 80, "HSE06": 86, "PBEsol": 84}, "[1 -1 0]": {"r²SCAN": 70, "HSE06": 75, "PBEsol": 73}, "[1 0 -1]": {"r²SCAN": -100, "HSE06": -99, "PBEsol": -87}, "[0 1 1]": {"r²SCAN": -53, "HSE06": -55, "PBEsol": -54}, "[0 1 -1]": {"r²SCAN": -92, "HSE06": -90, "PBEsol": -85}, "[1 0 1]": {"r²SCAN": 18, "HSE06": 20, "PBEsol": 14}}}, "classical_rates_with_an_assumed_prefactor_of_1e13_per_s": {"at_400_°C": {"log10_of_hops_per_s": {"r²SCAN": -11.4, "HSE06": -11.5, "PBEsol": -9.8}, "factor_at_1_GPa_of_pressure": {"r²SCAN": 0.93, "HSE06": 0.94, "PBEsol": 0.95}, "range_of_the_methods_in_decades": 1.8}}}, "agreement_of_the_methods": "Each of the defect's volumes and slopes has 3 methods. Of the 14 that aren't close to zero, they agree on every sign, and their range is a median 7% of the largest size.", "series_in_r²SCAN": {"hydrostatic_pressure": {"volume_change_%": [-1.5, 0.0, 1.5], "pressure_GPa": [6.04, 0.0, -5.69], "lowest_form": {"mean_distance_from_Zn_to_its_4_nearest_N_Å": [1.808, 1.816, 1.825], "mean_distance_from_an_empty_site_of_B_to_its_neighbours_Å": [1.686, 1.702, 1.717]}, "saddle": {"mean_distance_from_Zn_to_its_4_nearest_N_Å": [1.816, 1.825, 1.833], "mean_distance_from_an_empty_site_of_B_to_its_neighbours_less_any_that_has_left_its_site_Å": [1.649, 1.662, 1.676]}, "barrier_eV": [3.277, 3.254, 3.227]}, "biaxial_strain_on_(0 0 1)_unless_another_is_named": {"strain_%": [-2.0, -1.0, 0.0, 1.0, 2.0], "stress_GPa": [-19.91, -9.59, 0.0, 8.9, 17.17], "volume_change_per_unit_strain": 1.58, "lowest_form": {"plane": ["(0 1 0)", "(0 1 0)", null, "(0 0 1)", "(0 0 1)"], "mean_distance_from_Zn_to_its_4_nearest_N_Å": [1.799, 1.808, 1.816, 1.825, 1.835], "mean_distance_from_an_empty_site_of_B_to_its_neighbours_Å": [1.67, 1.686, 1.702, 1.718, 1.735]}, "saddle": {"plane": ["(0 0 1)", "(0 0 1)", null, "(1 0 0)", "(1 0 0)"], "mean_distance_from_Zn_to_its_4_nearest_N_Å": [1.808, 1.816, 1.825, 1.834, 1.844], "mean_distance_from_an_empty_site_of_B_to_its_neighbours_less_any_that_has_left_its_site_Å": [1.637, 1.649, 1.662, 1.676, 1.691]}, "barrier_eV": [2.948, 3.105, 3.254, 3.111, 2.952]}, "uniaxial_stress_along_[1 1 0]_unless_another_is_named": {"strain_%": [-1.0, 0.0, 1.0], "stress_GPa": [-9.6, 0.0, 8.99], "volume_change_per_unit_strain": 0.79, "lowest_form": {"direction": ["[1 -1 0]", null, "[1 1 0]"], "mean_distance_from_Zn_to_its_4_nearest_N_Å": [1.812, 1.816, 1.821], "mean_distance_from_an_empty_site_of_B_to_its_neighbours_Å": [1.694, 1.702, 1.71]}, "saddle": {"direction": ["[1 1 0]", null, "[1 0 -1]"], "mean_distance_from_Zn_to_its_4_nearest_N_Å": [1.821, 1.825, 1.831], "mean_distance_from_an_empty_site_of_B_to_its_neighbours_less_any_that_has_left_its_site_Å": [1.656, 1.662, 1.671]}, "barrier_eV": [3.175, 3.254, 3.16]}}, "run_times": ["r²SCAN relaxation and search for lower states of the perfect supercell, in the DFT code (256 atoms): 100 s on 8 vCPUs (AMD EPYC).", "r²SCAN relaxation and search for lower states, in the DFT code (255 atoms): 219 s on 8 vCPUs (AMD EPYC 9755).", "r²SCAN relaxations and searches for lower states under strain of the perfect supercell, in the DFT code, 7 runs (256 atoms): 153 to 431 s each on 8 vCPUs (AMD EPYC).", "r²SCAN relaxations and searches for lower states under strain, in the DFT code (255 atoms): 1,201 s on 8 vCPUs (AMD EPYC 9755).", "r²SCAN saddle search and search for lower states, in the DFT code (255 atoms): 767 s on 8 vCPUs (AMD EPYC 9755).", "r²SCAN saddle searches and searches for lower states under strain, in the DFT code (255 atoms): 1,499 s on 8 vCPUs (AMD EPYC 9755).", "HSE06 relaxation and search for lower states of the perfect supercell, in the DFT code (256 atoms): 29 s on one H200.", "HSE06 relaxation and search for lower states, in the DFT code (255 atoms): 27 s on one H100.", "HSE06 saddle search and search for lower states, in the DFT code (255 atoms): 32 s on one H100.", "PBEsol relaxation and search for lower states of the perfect supercell, in the DFT code (256 atoms): 63 s on 8 vCPUs (AMD EPYC).", "PBEsol relaxation and search for lower states, in the DFT code (255 atoms): 125 s on 8 vCPUs (AMD EPYC 9755).", "PBEsol saddle search and search for lower states, in the DFT code (255 atoms): 93 s on 8 vCPUs (AMD EPYC 9755)."]}